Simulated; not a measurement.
{"subject": "Diffusion of N as an interstitial along the coincidence interface of Pnma NiSi(010) with two sheets of graphene", "series": ["Interstitials diffusing along the coincidence interface of Pnma NiSi(010) with two sheets of graphene, in which the moving element changes", "Diffusion of N as an interstitial along interfaces of NiSi (MnP type), in which the liner or cap changes"], "method": "Plane-wave PAW r²SCAN+rVV10, at a cutoff of 510 eV, with no spin–orbit coupling, zero-point energy, tunnelling or entropy. The periodic cell has 214 sites and one defect, 7.5 Å from its images. Its size is fixed, as are the atoms at its second interface, 15.1 Å away through the NiSi and 6.9 Å on the other side. The sheets were kept from sliding as a whole. The perfect crystal's cell has 96 sites, and meshes that are about as dense. A learned potential proposed the defect's forms and the hops between them, some of several atoms at once, from 4.5 Å into the NiSi, where heights are negative, to 1.0 Å beyond the interface. The guest wasn't tried on the sites of the C or inside that, where it may lie lower. An optimiser of ours then relaxed on r²SCAN+rVV10's forces the forms that might be lowest, and the forms and saddles of the lowest routes, aiming at 0.03 eV/Å, on 3 k-points and with a Gaussian smearing of 0.25 eV. Those runs had no spin. Hops in which atoms pass from site to site in a ring round the cell, or that take an antisite about half its width from the rest of the defect, were left out. Each relaxed hop was traced from end to end, in steps that move no atom by more than about 1 Å, so a short one may have no points but its ends and its top. No frequencies were calculated. Each energy is a single point on 24 k-points, with a search for lower electronic states, extrapolated from a smearing of 0.15 eV. There the program solves a few k-points and interpolates to the rest, and the search's trials take a coarser mesh. The other methods are such single points on r²SCAN+rVV10's deciding structures, on 24 k-points, scaled to their own volume of NiSi: rev-vdW-DF2 (480 eV, lengths × 1.009) and RPBE+D4 (480 eV, lengths × 0.9953). Lengths, charges and moments are r²SCAN+rVV10's. A route is a chain of hops that carries N on without end, at least partly along the named direction, and its migration barrier is its highest point over that defect's lowest form. Each migration barrier counts from the lowest state in its own cell, so where the interface binds the mover it can have a higher one than the crystal and still carry more.", "known_errors": "In random cases without a gap, a second search, twice as hard and on another potential, changed the easiest direction's value by 0.03 eV on average (2% of the mean value), and by over 0.1 eV in 4 of 32, and the other direction's by 0.02 eV on average (1% of the mean value), and by over 0.1 eV in 3 of 32. In tests, mostly of metals' grain boundaries, a new search in a cell of about twice the area changed the easiest direction's value by 0.15 eV on average (8% of the mean value), and by over 0.1 eV in 7 of 12, and the other direction's by 0.13 eV on average (6% of the mean value), and by over 0.1 eV in 3 of 11. One ordered boundary or interface at 0 K isn't a real one, which is more disordered and has many routes.", "lab_check": "This sort missed its lab check, of activation energies along wires' interfaces. Differences between liners or caps were off by 0.39 eV, or 128% of their measured size. Real liners and caps are often amorphous, and ours are crystals.", "clean_interface": {"method": "r²SCAN+rVV10", "surface_cells_of_wire_and_partner": [4, 21], "angle_between_their_shortest_lattice_vectors_deg": 12.6, "wire_strain_percent": 0, "partner_principal_strains_percent": [2.4, 1.0], "wire_thickness_A": 15.1, "partner_thickness_A": 6.9, "wire_atoms_in_a_full_layer": 16, "wire_atoms_added_at_the_interface": 2, "wires_outer_layers": [{"atoms": 18, "spacing_from_the_partners_first_layer_A": 3.51}], "pairs_across_the_interface": {"Ni-C": {"shortest_A": 3.1}, "Si-C": {"shortest_A": 3.19}}, "work_of_separation_J_m2": 0.41, "parted_face": "The faces keep the interface's own arrangement or number of atoms, so they aren't both perfect.", "work_of_adhesion_against_a_perfect_face_J_m2": 0.42, "work_of_parting_one_layer_within_the_wire_J_m2": 3.27, "found_by": "learned potentials' searches over translations and the number of the wire's formula units, with the lowest forms relaxed in r²SCAN+rVV10. The orientation and termination were chosen, and the interface was kept sharp."}, "in_the_perfect_crystal": [{"defect": "N as an interstitial", "searched": {"PET-MAD": {"starts": 37, "forms": 4, "paths": 63}, "r²SCAN+rVV10": {"forms": 4, "paths": 2, "further_tops_looked_at": 1}}, "forms": [{"form": "A", "N": {"neighbours_A": {"Si": [1.71, 1.82], "Ni": [1.93, 1.98, 1.99]}, "next_atom_beyond_those_A": 2.83, "Voronoi_volume_A3": 8.4, "Bader_charge_e": -2.02}, "over_the_lowest_form_eV": {"r²SCAN+rVV10": 0.0}}, {"form": "B", "N": {"neighbours_A": {"Si": [1.75, 1.78, 1.78], "Ni": [1.88]}, "next_atom_beyond_those_A": 2.66, "Voronoi_volume_A3": 8.8, "Bader_charge_e": -2.27}, "over_the_lowest_form_eV": {"r²SCAN+rVV10": 0.27}}, {"form": "C", "N": {"neighbours_A": {"Si": [1.77, 1.85, 1.86], "Ni": [1.85, 2.1]}, "next_atom_beyond_those_A": 2.89, "Voronoi_volume_A3": 8.2, "Bader_charge_e": -2.2}, "over_the_lowest_form_eV": {"r²SCAN+rVV10": 0.73}}], "main_hops": [{"hop": 1, "between_forms": ["B", "C"], "atoms_that_move_A": [["N", 1.15]], "N_at_the_top": {"neighbours_A": {"Si": [1.7, 1.77], "Ni": [1.81]}, "next_atom_beyond_those_A": 2.21, "Voronoi_volume_A3": 9.1, "Bader_charge_e": -1.99}, "top_over_its_two_ends_eV": {"r²SCAN+rVV10": [0.61, 0.14]}, "top_over_the_lowest_form_eV": {"r²SCAN+rVV10": 0.87}}, {"hop": 2, "between_forms": ["C", "B"], "atoms_that_move_A": [["N", 2.39]], "N_at_the_top": {"neighbours_A": {"Si": [1.74, 1.75], "Ni": [1.84, 1.92]}, "next_atom_beyond_those_A": 2.29, "Voronoi_volume_A3": 8.4, "Bader_charge_e": -2.05}, "top_over_its_two_ends_eV": {"r²SCAN+rVV10": [0.16, 0.62]}, "top_over_the_lowest_form_eV": {"r²SCAN+rVV10": 0.89}}], "lowest_route_in_any_direction": {"hops_in_a_repeat": 4, "repeat_A": 5.1, "highest_hop": 2, "migration_barrier_eV": {"r²SCAN+rVV10": 0.89, "rev-vdW-DF2": 0.73, "RPBE+D4": 0.85}}}], "at_the_interface": [{"defect": "N as an interstitial", "searched": {"PET-MAD": {"starts": 224, "forms": 127, "paths": 547}, "r²SCAN+rVV10": {"forms": 30, "paths": 30, "further_tops_looked_at": 72}}, "forms": [{"form": "A", "N": {"height_A": -1.31, "neighbours_A": {"Si": [1.73, 1.76], "Ni": [1.99, 2.23]}, "next_atom_beyond_those_A": 3.09, "Voronoi_volume_A3": 13.3, "Bader_charge_e": -2.0}, "over_the_lowest_form_eV": {"r²SCAN+rVV10": 0.0}}, {"form": "B", "N": {"height_A": -1.32, "neighbours_A": {"Si": [1.74, 1.77], "Ni": [2.0, 2.19]}, "next_atom_beyond_those_A": 3.13, "Voronoi_volume_A3": 13.4, "Bader_charge_e": -1.99}, "over_the_lowest_form_eV": {"r²SCAN+rVV10": 0.05}}, {"form": "C", "N": {"height_A": -2.08, "neighbours_A": {"Si": [1.71, 1.86, 1.89], "Ni": [2.03]}, "next_atom_beyond_those_A": 3.01, "Voronoi_volume_A3": 12.3, "Bader_charge_e": -2.26}, "atoms_between_sites": ["N", "Ni", "Ni", "Si"], "host_atoms_well_off_their_sites": 3, "over_the_lowest_form_eV": {"r²SCAN+rVV10": 1.5}}, {"form": "D", "N": {"height_A": -2.23, "neighbours_A": {"Si": [1.77, 1.81, 1.86], "Ni": [2.05]}, "next_atom_beyond_those_A": 2.88, "Voronoi_volume_A3": 11.7, "Bader_charge_e": -2.23}, "atoms_between_sites": ["N", "Ni", "Ni"], "host_atoms_well_off_their_sites": 2, "over_the_lowest_form_eV": {"r²SCAN+rVV10": 1.51}}, {"form": "E", "N": {"height_A": -1.08, "neighbours_A": {"Si": [1.72, 1.79], "Ni": [1.95]}, "next_atom_beyond_those_A": 2.36, "Voronoi_volume_A3": 12.6, "Bader_charge_e": -1.96}, "atoms_between_sites": ["N", "Ni", "Si", "Si"], "host_atoms_well_off_their_sites": 3, "over_the_lowest_form_eV": {"r²SCAN+rVV10": 1.53}}, {"form": "F", "N": {"height_A": -2.05, "neighbours_A": {"Si": [1.77, 1.78, 1.84], "Ni": [1.95]}, "next_atom_beyond_those_A": 2.86, "Voronoi_volume_A3": 10.6, "Bader_charge_e": -2.25}, "atoms_between_sites": ["N", "Ni"], "host_atoms_well_off_their_sites": 1, "over_the_lowest_form_eV": {"r²SCAN+rVV10": 1.53}}, {"form": "G", "N": {"height_A": -1.78, "neighbours_A": {"Si": [1.74, 1.82], "Ni": [1.96, 2.01]}, "next_atom_beyond_those_A": 2.68, "Voronoi_volume_A3": 11.6, "Bader_charge_e": -2.01}, "atoms_between_sites": ["N", "Ni"], "host_atoms_well_off_their_sites": 1, "over_the_lowest_form_eV": {"r²SCAN+rVV10": 1.53}}, {"form": "H", "N": {"height_A": -1.83, "neighbours_A": {"Si": [1.78, 1.84], "Ni": [1.95, 1.98]}, "next_atom_beyond_those_A": 2.61, "Voronoi_volume_A3": 11.7, "Bader_charge_e": -1.9}, "atoms_between_sites": ["N", "Ni"], "host_atoms_well_off_their_sites": 1, "over_the_lowest_form_eV": {"r²SCAN+rVV10": 1.83}}], "main_hops": [{"hop": 1, "between_forms": ["D", "H"], "atoms_that_move_A": [["Ni", 2.03]], "Ni_at_the_top": {"height_A": -1.65, "neighbours_A": {"Si": [2.23, 2.24, 2.31, 2.65], "Ni": [2.52, 2.54], "N": [2.57]}, "next_atom_beyond_those_A": 3.2, "Voronoi_volume_A3": 16.1, "Bader_charge_e": -0.25}, "top_over_its_two_ends_eV": {"r²SCAN+rVV10": [0.56, 0.25]}, "top_over_the_lowest_form_eV": {"r²SCAN+rVV10": 2.07}}, {"hop": 2, "between_forms": ["F", "H"], "atoms_that_move_A": [["N", 1.26]], "N_at_the_top": {"height_A": -1.93, "neighbours_A": {"Si": [1.78, 1.8], "Ni": [1.97]}, "next_atom_beyond_those_A": 2.39, "Voronoi_volume_A3": 11.6, "Bader_charge_e": -1.88}, "top_over_its_two_ends_eV": {"r²SCAN+rVV10": [0.56, 0.26]}, "top_over_the_lowest_form_eV": {"r²SCAN+rVV10": 2.09}}, {"hop": 3, "between_forms": ["F", "E"], "atoms_that_move_A": [["N", 1.49], ["Si", 1.16], ["Si", 0.98]], "N_at_the_top": {"height_A": -1.49, "neighbours_A": {"Si": [1.76, 1.78], "Ni": [1.95, 2.13]}, "next_atom_beyond_those_A": 2.45, "Voronoi_volume_A3": 11.1, "Bader_charge_e": -1.99}, "top_over_its_two_ends_eV": {"r²SCAN+rVV10": [0.6, 0.6]}, "top_over_the_lowest_form_eV": {"r²SCAN+rVV10": 2.13}}, {"hop": 4, "between_forms": ["C", "G"], "atoms_that_move_A": [["Ni", 2.09], ["N", 1.42], ["Si", 0.86]], "N_at_the_top": {"height_A": -1.8, "neighbours_A": {"Si": [1.72, 1.82], "Ni": [2.06, 2.07]}, "next_atom_beyond_those_A": 2.73, "Voronoi_volume_A3": 12.3, "Bader_charge_e": -2.02}, "top_over_its_two_ends_eV": {"r²SCAN+rVV10": [0.63, 0.6]}, "top_over_the_lowest_form_eV": {"r²SCAN+rVV10": 2.13}}], "lowest_route_along_[100]": {"hops_in_a_repeat": 15, "repeat_A": {"[100]": 5.1, "[00-1]": 5.56}, "highest_hop": 4, "migration_barrier_eV": {"r²SCAN+rVV10": 2.13, "rev-vdW-DF2": 1.98, "RPBE+D4": 2.0}}, "lowest_route_along_[00-1]": {"hops_in_a_repeat": 15, "repeat_A": {"[100]": 5.1, "[00-1]": 5.56}, "highest_hop": 4, "migration_barrier_eV": {"r²SCAN+rVV10": 2.13, "rev-vdW-DF2": 1.98, "RPBE+D4": 2.0}}}], "result": {"in the perfect crystal": {"migration_barrier_eV": {"r²SCAN+rVV10": 0.89, "rev-vdW-DF2": 0.73, "RPBE+D4": 0.85}}, "along [100]": {"migration_barrier_eV": {"r²SCAN+rVV10": 2.13, "rev-vdW-DF2": 1.98, "RPBE+D4": 2.0}}, "along [00-1]": {"migration_barrier_eV": {"r²SCAN+rVV10": 2.13, "rev-vdW-DF2": 1.98, "RPBE+D4": 2.0}}, "segregation_energy_eV_negative_if_bound": {"r²SCAN+rVV10": -3.02, "rev-vdW-DF2": -2.79, "RPBE+D4": -3.09}, "easiest_top_over_the_lowest_state_in_the_perfect_crystal_eV": {"r²SCAN+rVV10": -0.88, "rev-vdW-DF2": -0.82, "RPBE+D4": -1.09}, "easiest_direction_less_the_perfect_crystal_eV": {"r²SCAN+rVV10": 1.25, "rev-vdW-DF2": 1.24, "RPBE+D4": 1.15}, "agreement": "The methods agree on the sign. In r²SCAN+rVV10, rev-vdW-DF2 and RPBE+D4 the migration barrier is higher along the interface. They span 0.10 eV, or 8% of the largest.", "with_the_segregation_energy_counted": {"about": "That difference plus the segregation energy is the change in the activation energy of the flux that this defect carries, while it's dilute and in equilibrium with the perfect crystal. A strongly bound one soon fills its sites, and then gains less. Another defect may carry more.", "easiest_direction_less_the_perfect_crystal_eV": {"r²SCAN+rVV10": -1.77, "rev-vdW-DF2": -1.55, "RPBE+D4": -1.94}, "agreement": "The methods agree on the sign. In r²SCAN+rVV10, rev-vdW-DF2 and RPBE+D4 that flux has a lower activation energy along the interface. They span 0.39 eV, or 20% of the largest."}, "log10_rates": {"about": "The common logarithm of (kT/h) exp(−E/kT), per second, with that migration barrier as E. The prefactor is assumed, and entropies and correlation are left out, so it may be off by a few powers of ten. It's for a defect that is already there.", "at_100_C": {"easiest direction": {"r²SCAN+rVV10": -15.9, "rev-vdW-DF2": -13.9, "RPBE+D4": -14.1, "spread": 2.0}, "perfect crystal": {"r²SCAN+rVV10": 0.9, "rev-vdW-DF2": 3.0, "RPBE+D4": 1.4, "spread": 2.1}}, "at_400_C": {"easiest direction": {"r²SCAN+rVV10": -2.8, "rev-vdW-DF2": -1.7, "RPBE+D4": -1.8, "spread": 1.1}, "perfect crystal": {"r²SCAN+rVV10": 6.5, "rev-vdW-DF2": 7.7, "RPBE+D4": 6.8, "spread": 1.2}}}}, "structures": {"of": "N as an interstitial, at the interface, relaxed in r²SCAN+rVV10", "cell_A": [[5.0979, 5.5565, 0.0], [-10.1958, 11.1131, 0.0], [0.3987, -1.5391, 21.9629]], "interface_at_z_A": 10.98, "symbols": "Ni Ni Si Si Ni Ni Si Si Ni Ni Si Si Ni Ni Si Si C C C C C C C C C C C C C C C C C C C C C C C C C C C C C C C C C C C C C C C C C C Ni Ni Si Si Ni Ni Si Si Ni Ni Si Si Ni Ni Si Si Ni Ni Si Si Ni Ni Si Si Ni Ni Si Si Ni Ni Si Si Ni Ni Si Si Ni Ni Si Si Ni Ni Si Si Ni Ni Si Si Ni Ni Si Si Ni Ni Si Si Ni Ni Si Si Ni Ni Si Si Ni Ni Si Si Ni Ni Si Si Ni Ni Si Si Ni Ni Si Si Ni Ni Si Si Ni Ni Si Si Ni Ni Si Si Ni Ni Si Si Ni Ni Si Si Ni Ni Si Si Ni Ni Si Si Ni Ni Si Si C C C C C C C C C C C C C C C C C C C C C C C C C C C C C C C C C C C C C C C C C C Ni Si N", "lowest_form_A": [[0.62, 7.2, 19.62], [3.17, 6.53, 19.61], [-0.2, 5.09, 19.54], [2.36, 3.11, 19.54], [-4.48, 7.21, 19.62], [-1.93, 6.53, 19.61], [-5.3, 5.1, 19.55], [-2.74, 3.09, 19.54], [-4.48, 12.77, 19.61], [-1.94, 12.1, 19.61], [-5.31, 10.66, 19.54], [-2.75, 8.65, 19.55], [0.63, 1.66, 19.6], [-7.03, 12.1, 19.61], [-0.19, -0.46, 19.53], [-7.85, 8.66, 19.53], [-3.02, 2.6, 16.07], [1.75, 6.74, 16.07], [2.8, 5.77, 16.07], [2.48, 4.36, 16.07], [3.53, 3.39, 16.07], [-6.99, 13.09, 16.07], [-1.08, 11.06, 16.11], [-1.4, 9.65, 16.11], [-0.35, 8.68, 16.1], [-0.68, 7.27, 16.09], [0.38, 6.3, 16.08], [0.05, 4.89, 16.07], [1.11, 3.92, 16.07], [0.78, 2.51, 16.07], [1.83, 1.54, 16.07], [-8.69, 11.24, 16.07], [-4.24, 13.97, 16.08], [-4.56, 12.56, 16.1], [-3.51, 11.59, 16.11], [-3.83, 10.18, 16.11], [-2.78, 9.21, 16.11], [-3.1, 7.8, 16.1], [-2.05, 6.83, 16.1], [-2.38, 5.42, 16.09], [-1.32, 4.45, 16.08], [-1.65, 3.04, 16.07], [-0.59, 2.06, 16.07], [-0.92, 0.66, 16.06], [0.14, -0.32, 16.07], [-5.29, 14.94, 16.07], [-5.94, 12.12, 16.08], [-6.26, 10.71, 16.09], [-5.21, 9.74, 16.11], [-5.53, 8.33, 16.11], [-4.48, 7.36, 16.11], [-4.8, 5.95, 16.1], [-3.75, 4.98, 16.09], [1.02, 9.12, 16.08], [-7.63, 10.27, 16.08], [-7.96, 8.86, 16.09], [-6.9, 7.89, 16.1], [-2.13, 12.03, 16.11], [-1.82, 4.42, 21.16], [0.73, 3.76, 21.16], [-0.94, 7.79, 21.15], [1.62, 5.94, 21.15], [-1.83, 9.98, 21.15], [-4.37, 3.76, 21.16], [-6.04, 7.8, 21.15], [-3.49, 5.94, 21.14], [-6.92, 9.99, 21.15], [-4.38, 9.33, 21.15], [-6.03, 13.36, 21.15], [-3.49, 11.51, 21.15], [3.28, 4.43, 21.16], [-9.47, 9.33, 21.16], [-0.93, 2.23, 21.15], [1.61, 0.4, 21.15], [0.25, 8.75, 0.88], [-2.3, 2.51, 0.88], [-0.62, 6.56, 0.85], [1.94, 4.71, 0.85], [-4.86, 8.75, 0.87], [-2.31, 8.06, 0.87], [-5.73, 6.56, 0.84], [-3.17, 4.7, 0.84], [-4.85, 14.32, 0.88], [-7.41, 8.07, 0.88], [-5.72, 12.13, 0.84], [-3.18, 10.25, 0.84], [0.25, 3.2, 0.89], [-7.4, 13.63, 0.88], [-0.61, 1.01, 0.86], [-8.27, 10.27, 0.85], [-2.22, 5.97, 2.51], [0.33, 5.29, 2.52], [-1.37, 9.34, 2.51], [1.2, 7.47, 2.52], [-2.23, 11.53, 2.51], [-4.78, 5.28, 2.52], [-6.46, 9.36, 2.52], [-3.92, 7.46, 2.5], [-7.31, 11.54, 2.53], [-4.77, 10.86, 2.51], [-6.44, 14.91, 2.53], [-3.91, 13.04, 2.52], [2.89, 5.98, 2.54], [-9.86, 10.86, 2.54], [-1.36, 3.79, 2.52], [1.21, 1.93, 2.53], [0.23, 8.75, 4.16], [-2.3, 2.52, 4.18], [-0.64, 6.56, 4.18], [1.94, 4.7, 4.19], [-4.86, 8.74, 4.16], [-2.33, 8.05, 4.16], [-5.74, 6.56, 4.16], [-3.17, 4.69, 4.18], [-4.85, 14.33, 4.18], [-7.41, 8.09, 4.16], [-5.71, 12.13, 4.19], [-3.19, 10.24, 4.16], [0.25, 3.2, 4.17], [-7.39, 13.64, 4.2], [-0.6, 1.02, 4.21], [-8.27, 10.29, 4.21], [-2.25, 5.96, 5.85], [0.32, 5.29, 5.8], [-1.4, 9.3, 5.84], [1.19, 7.49, 5.83], [-2.26, 11.51, 5.78], [-4.8, 5.26, 5.79], [-6.42, 9.37, 5.82], [-3.94, 7.47, 5.86], [-7.29, 11.58, 5.87], [-4.76, 10.87, 5.86], [3.79, 3.77, 5.9], [-3.9, 13.07, 5.87], [2.88, 6.0, 5.84], [-9.86, 10.88, 5.88], [-1.38, 3.78, 5.88], [1.23, 1.96, 5.88], [0.2, 8.74, 7.45], [-2.38, 2.59, 7.59], [-0.6, 6.52, 7.49], [1.93, 4.74, 7.48], [-4.87, 8.68, 7.58], [-2.34, 8.0, 7.52], [-5.86, 6.47, 7.41], [-3.26, 4.76, 7.55], [-4.81, 14.35, 7.55], [-7.4, 8.13, 7.39], [-5.67, 12.16, 7.55], [-3.16, 10.18, 7.47], [0.24, 3.21, 7.45], [2.81, 2.57, 7.62], [-0.67, 1.08, 7.5], [-8.22, 10.27, 7.52], [-2.12, 5.97, 9.09], [0.4, 5.26, 9.07], [-2.19, 10.8, 9.59], [1.04, 7.41, 9.22], [-6.26, 7.32, 9.5], [-5.01, 5.19, 9.03], [-6.43, 9.52, 9.2], [-3.96, 7.23, 9.16], [-7.31, 11.56, 9.09], [-4.59, 10.92, 9.1], [3.73, 4.04, 9.16], [-3.46, 13.0, 9.29], [2.86, 6.07, 9.03], [0.38, -0.16, 8.98], [-1.42, 3.78, 9.28], [1.14, 1.95, 9.22], [2.11, 8.06, 12.73], [0.73, 7.62, 12.74], [2.84, 5.68, 12.7], [1.46, 5.24, 12.71], [3.56, 3.3, 12.69], [2.19, 2.86, 12.7], [-1.04, 10.98, 12.78], [-2.42, 10.53, 12.78], [-0.32, 8.59, 12.76], [-1.69, 8.15, 12.77], [0.41, 6.21, 12.73], [-0.96, 5.77, 12.74], [1.14, 3.83, 12.72], [-0.24, 3.39, 12.72], [1.87, 1.45, 12.7], [0.49, 1.01, 12.7], [-4.2, 13.89, 12.72], [-5.58, 13.44, 12.69], [-3.48, 11.5, 12.77], [-4.85, 11.06, 12.74], [-2.75, 9.12, 12.78], [-4.12, 8.68, 12.77], [-2.02, 6.74, 12.76], [-3.39, 6.3, 12.76], [-1.29, 4.36, 12.73], [-2.66, 3.92, 12.73], [-0.56, 1.98, 12.71], [-1.94, 1.54, 12.71], [0.17, -0.4, 12.69], [3.89, 4.71, 12.7], [-5.9, 12.03, 12.71], [-7.28, 11.59, 12.7], [-5.17, 9.65, 12.76], [-6.55, 9.21, 12.75], [-4.44, 7.27, 12.78], [-5.82, 6.83, 12.78], [-3.72, 4.89, 12.75], [0.01, 10.0, 12.77], [-7.6, 10.18, 12.72], [-8.98, 9.74, 12.7], [-6.87, 7.8, 12.76], [-3.15, 12.91, 12.75], [-5.61, 13.2, 9.62], [-1.08, 8.59, 9.43], [0.22, 3.37, 9.67]], "top_of_the_easiest_route_A": [[0.62, 7.2, 19.62], [3.17, 6.53, 19.61], [-0.2, 5.09, 19.54], [2.36, 3.11, 19.54], [-4.48, 7.21, 19.62], [-1.93, 6.53, 19.61], [-5.3, 5.1, 19.55], [-2.74, 3.09, 19.54], [-4.48, 12.77, 19.61], [-1.94, 12.1, 19.61], [-5.31, 10.66, 19.54], [-2.75, 8.65, 19.55], [0.63, 1.66, 19.6], [-7.03, 12.1, 19.61], [-0.19, -0.46, 19.53], [-7.85, 8.66, 19.53], [-3.02, 2.6, 16.07], [1.75, 6.74, 16.07], [2.8, 5.77, 16.07], [2.48, 4.36, 16.07], [3.53, 3.39, 16.07], [-6.99, 13.09, 16.07], [-1.08, 11.06, 16.11], [-1.4, 9.65, 16.11], [-0.35, 8.68, 16.1], [-0.68, 7.27, 16.09], [0.38, 6.3, 16.08], [0.05, 4.89, 16.07], [1.11, 3.92, 16.07], [0.78, 2.51, 16.07], [1.83, 1.54, 16.07], [-8.69, 11.24, 16.07], [-4.24, 13.97, 16.08], [-4.56, 12.56, 16.1], [-3.51, 11.59, 16.11], [-3.83, 10.18, 16.11], [-2.78, 9.21, 16.11], [-3.1, 7.8, 16.1], [-2.05, 6.83, 16.1], [-2.38, 5.42, 16.09], [-1.32, 4.45, 16.08], [-1.65, 3.04, 16.07], [-0.59, 2.06, 16.07], [-0.92, 0.66, 16.06], [0.14, -0.32, 16.07], [-5.29, 14.94, 16.07], [-5.94, 12.12, 16.08], [-6.26, 10.71, 16.09], [-5.21, 9.74, 16.11], [-5.53, 8.33, 16.11], [-4.48, 7.36, 16.11], [-4.8, 5.95, 16.1], [-3.75, 4.98, 16.09], [1.02, 9.12, 16.08], [-7.63, 10.27, 16.08], [-7.96, 8.86, 16.09], [-6.9, 7.89, 16.1], [-2.13, 12.03, 16.11], [-1.82, 4.42, 21.16], [0.73, 3.76, 21.16], [-0.94, 7.79, 21.15], [1.62, 5.94, 21.15], [-1.83, 9.98, 21.16], [-4.37, 3.76, 21.15], [-6.04, 7.8, 21.15], [-3.49, 5.94, 21.14], [-6.92, 9.98, 21.16], [-4.38, 9.32, 21.15], [-6.03, 13.36, 21.15], [-3.49, 11.51, 21.14], [3.28, 4.43, 21.16], [-9.47, 9.33, 21.15], [-0.93, 2.23, 21.15], [1.61, 0.4, 21.15], [0.25, 8.75, 0.88], [-2.3, 2.51, 0.88], [-0.62, 6.56, 0.84], [1.93, 4.7, 0.84], [-4.86, 8.75, 0.87], [-2.31, 8.06, 0.87], [-5.72, 6.56, 0.84], [-3.17, 4.7, 0.84], [-4.85, 14.31, 0.88], [-7.41, 8.07, 0.88], [-5.72, 12.12, 0.84], [-3.18, 10.26, 0.84], [0.25, 3.2, 0.88], [-7.4, 13.63, 0.88], [-0.61, 1.01, 0.85], [-8.27, 10.26, 0.85], [-2.22, 5.97, 2.52], [0.34, 5.3, 2.52], [-1.36, 9.34, 2.52], [1.2, 7.47, 2.52], [-2.22, 11.52, 2.52], [-4.77, 5.29, 2.52], [-6.45, 9.35, 2.52], [-3.91, 7.47, 2.51], [-7.31, 11.53, 2.52], [-4.77, 10.85, 2.51], [-6.45, 14.9, 2.52], [-3.91, 13.03, 2.52], [2.89, 5.97, 2.52], [-9.86, 10.85, 2.52], [-1.35, 3.8, 2.52], [1.2, 1.92, 2.53], [0.24, 8.76, 4.16], [-2.29, 2.52, 4.17], [-0.63, 6.56, 4.18], [1.94, 4.69, 4.18], [-4.86, 8.74, 4.18], [-2.32, 8.06, 4.17], [-5.72, 6.56, 4.18], [-3.16, 4.71, 4.19], [-4.86, 14.31, 4.18], [-7.41, 8.07, 4.16], [-5.71, 12.11, 4.19], [-3.19, 10.24, 4.17], [0.25, 3.2, 4.18], [-7.4, 13.62, 4.18], [-0.62, 1.01, 4.18], [-8.27, 10.27, 4.19], [-2.21, 5.98, 5.86], [0.36, 5.31, 5.84], [-1.38, 9.32, 5.84], [1.2, 7.5, 5.82], [-2.25, 11.51, 5.79], [-4.78, 5.27, 5.82], [-6.42, 9.37, 5.82], [-3.92, 7.48, 5.89], [-7.3, 11.56, 5.84], [-4.76, 10.86, 5.88], [3.73, 3.74, 5.9], [-3.91, 13.05, 5.86], [2.86, 5.95, 5.84], [-9.89, 10.84, 5.82], [-1.32, 3.8, 5.86], [1.22, 1.94, 5.88], [0.22, 8.78, 7.43], [-2.36, 2.6, 7.43], [-0.54, 6.57, 7.51], [1.93, 4.68, 7.52], [-4.87, 8.71, 7.62], [-2.31, 8.02, 7.53], [-5.86, 6.49, 7.42], [-3.19, 4.74, 7.58], [-4.86, 14.34, 7.47], [-7.41, 8.14, 7.38], [-5.71, 12.14, 7.55], [-3.15, 10.19, 7.5], [0.26, 3.14, 7.56], [2.76, 2.52, 7.63], [-0.72, 1.06, 7.4], [-8.28, 10.3, 7.48], [-2.07, 5.97, 9.09], [0.41, 5.3, 9.1], [-2.18, 10.92, 9.57], [1.08, 7.54, 9.26], [-6.18, 7.36, 9.48], [-4.95, 5.22, 9.02], [-6.55, 9.54, 9.23], [-3.9, 7.25, 9.15], [-7.33, 11.58, 9.11], [-4.62, 10.94, 9.11], [3.71, 4.01, 9.27], [-3.38, 13.24, 9.42], [3.34, 7.04, 9.51], [0.78, -0.96, 9.46], [-1.31, 3.74, 9.24], [0.81, 1.44, 9.25], [2.1, 8.06, 12.72], [0.73, 7.61, 12.74], [2.83, 5.67, 12.7], [1.46, 5.23, 12.7], [3.56, 3.29, 12.71], [2.18, 2.85, 12.71], [-1.05, 10.97, 12.78], [-2.43, 10.52, 12.78], [-0.32, 8.59, 12.76], [-1.7, 8.14, 12.76], [0.4, 6.2, 12.72], [-0.97, 5.76, 12.73], [1.13, 3.82, 12.7], [-0.24, 3.38, 12.71], [1.86, 1.44, 12.72], [0.49, 1.0, 12.72], [-4.21, 13.88, 12.75], [-5.58, 13.43, 12.72], [-3.48, 11.5, 12.78], [-4.85, 11.05, 12.76], [-2.75, 9.11, 12.78], [-4.13, 8.67, 12.77], [-2.02, 6.73, 12.75], [-3.4, 6.29, 12.76], [-1.3, 4.35, 12.72], [-2.67, 3.91, 12.73], [-0.57, 1.97, 12.71], [-1.94, 1.53, 12.7], [0.16, -0.41, 12.72], [3.88, 4.7, 12.7], [-5.91, 12.02, 12.73], [-7.28, 11.58, 12.73], [-5.18, 9.64, 12.76], [-6.55, 9.2, 12.76], [-4.45, 7.26, 12.77], [-5.82, 6.82, 12.78], [-3.72, 4.88, 12.75], [0.0, 9.99, 12.76], [-7.61, 10.17, 12.74], [-8.98, 9.73, 12.73], [-6.88, 7.79, 12.78], [-3.16, 12.91, 12.77], [-5.55, 13.22, 9.6], [-1.1, 8.7, 9.41], [2.47, 5.2, 9.18]]}, "run_times": ["r²SCAN+rVV10 stresses of the perfect crystal, for its lattice, in the DFT code (8 atoms): 113 s on 16 vCPUs (AMD EPYC).", "search for forms and paths on the learned potential PET-MAD, 2 runs (215 atoms): 133 to 16,419 s each on 16 vCPUs (AMD EPYC).", "r²SCAN+rVV10 relaxations of forms, paths and saddles in the DFT code, 30 runs (215 atoms): 9 to 218 s each on one H100.", "force constants on the learned potential PET-MAD, from which DFT's optimiser starts, 20 runs (215 atoms): 66 to 397 s each on 8 vCPUs (AMD EPYC, Intel Xeon).", "search for forms and paths on the learned potential PET-MAD, 28 runs (97 to 215 atoms): 2 to 5,675 s each on 8 vCPUs (AMD EPYC, Intel Xeon).", "r²SCAN+rVV10 single point, with a search for lower electronic states, in the DFT code, 13 runs (214 to 215 atoms): 45 to 50 s each on one H100.", "rev-vdW-DF2 stresses of the perfect crystal, for its lattice, in the DFT code (8 atoms): 86 s on 16 vCPUs (AMD EPYC).", "rev-vdW-DF2 single point, with a search for lower electronic states, in the DFT code, 5 runs (214 to 215 atoms): 26 to 39 s each on one H100.", "RPBE+D4 stresses of the perfect crystal, for its lattice, in the DFT code (8 atoms): 76 s on 16 vCPUs (AMD EPYC).", "RPBE+D4 single point, with a search for lower electronic states, in the DFT code, 5 runs (214 to 215 atoms): 25 to 28 s each on one H100.", "r²SCAN+rVV10 relaxations of forms, paths and saddles in the DFT code, 6 runs (97 atoms): 289 to 1,478 s each on 8 vCPUs (AMD EPYC 9755, Intel Xeon).", "r²SCAN+rVV10 single point, with a search for lower electronic states, in the DFT code, 6 runs (96 to 97 atoms): 550 to 705 s each on 8 vCPUs (AMD EPYC 9755, Intel Xeon).", "rev-vdW-DF2 single point, with a search for lower electronic states, in the DFT code, 4 runs (96 to 97 atoms): 323 to 650 s each on 8 vCPUs (AMD EPYC 9755).", "RPBE+D4 single point, with a search for lower electronic states, in the DFT code, 4 runs (96 to 97 atoms): 283 to 317 s each on 8 vCPUs (AMD EPYC 9755)."]}